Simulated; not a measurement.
{"series": "on α-cristobalite SiO₂(101) with 4.9 single silanols per nm²: first HfL₄ binds at O–H and loses L as HL; and in this step H₂O replaces the grafted group's L with OH, releasing HL", "what_changes": "the ligand L", "about": "These values are gathered from the members' own records, and the series may have further members that aren't given here. A pair of members is compared in the methods that have both. The methods disagree on it if two put it in opposite orders, each by more than any stated margin, and it's otherwise too close to tell if one is within that margin. Signs are counted likewise. A percentage is null where the mean size is within the margin. Agreement between methods doesn't show that they're right.", "quantities": [{"quantity": "the barrier from the lowest earlier minimum on the surface to the saddle, in eV", "methods_and_checks": ["Plane-wave PAW DFT on slabs in the DFT code, with no zero-point terms. A learned potential proposed the structures, r²SCAN+rVV10 converged them, and any other method is a single point on those. This sort of step missed our check against measurements. Against 4 measured apparent activation energies, of silanes with silica's OH and of water with Al–CH₃, with zero-point terms added, r²SCAN+rVV10 was off by 0.27 eV on average (31% of their mean size), and too low in 2. On the same structures the error was 0.26 eV (30%) in HSE06-D3(BJ), 0.28 eV (33%) in rev-vdW-DF2, 0.48 eV (56%) in RPBE. Of 5 differences over 0.3 eV between those cases, r²SCAN+rVV10 had the right sign in 3, and was off by 0.45 eV (55%) on average. One reference was measured in supercritical CO₂, and one is our slope through two measured rates. No barrier of a metal precursor, or on a nitride, was checked. As a rough test of energies, one molecule's ligand exchanges in r²SCAN+rVV10 released this share of a whole cycle's measured heat, which includes the film's condensation: 72% for Al₂O₃. RPBE has no dispersion term, so can put a state that dispersion binds, as it does a large adsorbed molecule, far too high. The methods' agreement is therefore also counted without it."], "members": [{"member": "Br", "r²SCAN+rVV10": 1.06, "HSE06-D3(BJ)": 1.08, "rev-vdW-DF2": 0.95, "RPBE": 0.84, "ωB97M-V": 1.07}, {"member": "Cl", "r²SCAN+rVV10": 1.03, "HSE06-D3(BJ)": 1.05, "rev-vdW-DF2": 0.95, "RPBE": 0.87, "ωB97M-V": 1.04}, {"member": "I", "r²SCAN+rVV10": 1.06, "HSE06-D3(BJ)": 1.13, "rev-vdW-DF2": 0.97, "RPBE": 1.1, "ωB97M-V": 1.17}, {"member": "NEtMe", "note": "No path was found."}, {"member": "NEt₂", "note": "Its own record lists a doubt.", "r²SCAN+rVV10": 0.59, "HSE06-D3(BJ)": 0.59, "rev-vdW-DF2": 0.6, "RPBE": 0.38, "ωB97M-V": 0.59}, {"member": "OEt", "r²SCAN+rVV10": 0.39, "HSE06-D3(BJ)": 0.33, "rev-vdW-DF2": 0.32, "RPBE": 0.3, "ωB97M-V": 0.51}, {"member": "OMe", "r²SCAN+rVV10": 0.34, "HSE06-D3(BJ)": 0.35, "rev-vdW-DF2": 0.32, "RPBE": 0.39, "ωB97M-V": 0.41}, {"member": "OiPr", "r²SCAN+rVV10": 0.43, "HSE06-D3(BJ)": 0.45, "rev-vdW-DF2": 0.41, "RPBE": 0.53, "ωB97M-V": 0.51}], "agreement": {"margin": 0.03, "all methods but RPBE": {"on_each_member's_sign": {"agree": 7, "disagree": 0}, "on_each_pair's_order": {"agree": 16, "disagree": 0, "too_close_to_tell": 5}}, "all methods": {"on_each_member's_sign": {"agree": 7, "disagree": 0}, "on_each_pair's_order": {"agree": 14, "disagree": 2, "too_close_to_tell": 5}}, "HSE06-D3(BJ) against r²SCAN+rVV10": {"on_each_member's_sign": {"agree": 7, "disagree": 0}, "on_each_pair's_order": {"agree": 17, "disagree": 0, "too_close_to_tell": 4}, "mean_difference": 0.0114, "mean_absolute_difference_as_percent_of_the_mean_size": 4.1, "mean_absolute_difference_in_changes_between_members_as_percent_of_their_mean_size": 10.7}, "rev-vdW-DF2 against r²SCAN+rVV10": {"on_each_member's_sign": {"agree": 7, "disagree": 0}, "on_each_pair's_order": {"agree": 17, "disagree": 0, "too_close_to_tell": 4}, "mean_difference": -0.0543, "mean_absolute_difference_as_percent_of_the_mean_size": 8.2, "mean_absolute_difference_in_changes_between_members_as_percent_of_their_mean_size": 13.7}, "ωB97M-V against r²SCAN+rVV10": {"on_each_member's_sign": {"agree": 7, "disagree": 0}, "on_each_pair's_order": {"agree": 17, "disagree": 0, "too_close_to_tell": 4}, "mean_difference": 0.0571, "mean_absolute_difference_as_percent_of_the_mean_size": 8.2, "mean_absolute_difference_in_changes_between_members_as_percent_of_their_mean_size": 15.4}, "RPBE against r²SCAN+rVV10": {"on_each_member's_sign": {"agree": 7, "disagree": 0}, "on_each_pair's_order": {"agree": 15, "disagree": 2, "too_close_to_tell": 4}, "mean_difference": -0.07, "mean_absolute_difference_as_percent_of_the_mean_size": 17.8, "mean_absolute_difference_in_changes_between_members_as_percent_of_their_mean_size": 41.0}}}, {"quantity": "the largest rise on the whole way from the reactants to the products, any desorption included, in eV", "methods_and_checks": ["Plane-wave PAW DFT on slabs in the DFT code, with no zero-point terms. A learned potential proposed the structures, r²SCAN+rVV10 converged them, and any other method is a single point on those. This sort of step missed our check against measurements. Against 4 measured apparent activation energies, of silanes with silica's OH and of water with Al–CH₃, with zero-point terms added, r²SCAN+rVV10 was off by 0.27 eV on average (31% of their mean size), and too low in 2. On the same structures the error was 0.26 eV (30%) in HSE06-D3(BJ), 0.28 eV (33%) in rev-vdW-DF2, 0.48 eV (56%) in RPBE. Of 5 differences over 0.3 eV between those cases, r²SCAN+rVV10 had the right sign in 3, and was off by 0.45 eV (55%) on average. One reference was measured in supercritical CO₂, and one is our slope through two measured rates. No barrier of a metal precursor, or on a nitride, was checked. As a rough test of energies, one molecule's ligand exchanges in r²SCAN+rVV10 released this share of a whole cycle's measured heat, which includes the film's condensation: 72% for Al₂O₃. RPBE has no dispersion term, so can put a state that dispersion binds, as it does a large adsorbed molecule, far too high. The methods' agreement is therefore also counted without it."], "members": [{"member": "Br", "r²SCAN+rVV10": 1.29, "HSE06-D3(BJ)": 1.27, "rev-vdW-DF2": 1.1, "RPBE": 0.87, "ωB97M-V": 1.26}, {"member": "Cl", "r²SCAN+rVV10": 1.33, "HSE06-D3(BJ)": 1.28, "rev-vdW-DF2": 1.16, "RPBE": 0.88, "ωB97M-V": 1.3}, {"member": "I", "r²SCAN+rVV10": 1.22, "HSE06-D3(BJ)": 1.39, "rev-vdW-DF2": 1.07, "RPBE": 1.1, "ωB97M-V": 1.19}, {"member": "NEtMe", "note": "No path was found."}, {"member": "NEt₂", "note": "Its own record lists a doubt.", "r²SCAN+rVV10": 0.73, "HSE06-D3(BJ)": 0.64, "rev-vdW-DF2": 0.65, "RPBE": 0.38, "ωB97M-V": 0.8}, {"member": "OEt", "r²SCAN+rVV10": 1.41, "HSE06-D3(BJ)": 1.2, "rev-vdW-DF2": 1.21, "RPBE": 0.3, "ωB97M-V": 1.4}, {"member": "OMe", "r²SCAN+rVV10": 0.96, "HSE06-D3(BJ)": 0.83, "rev-vdW-DF2": 0.85, "RPBE": 0.39, "ωB97M-V": 0.92}, {"member": "OiPr", "r²SCAN+rVV10": 1.06, "HSE06-D3(BJ)": 0.93, "rev-vdW-DF2": 0.93, "RPBE": 0.53, "ωB97M-V": 1.07}], "agreement": {"margin": 0.03, "all methods but RPBE": {"on_each_member's_sign": {"agree": 7, "disagree": 0}, "on_each_pair's_order": {"agree": 15, "disagree": 5, "too_close_to_tell": 1}}, "all methods": {"on_each_member's_sign": {"agree": 7, "disagree": 0}, "on_each_pair's_order": {"agree": 11, "disagree": 8, "too_close_to_tell": 2}}, "HSE06-D3(BJ) against r²SCAN+rVV10": {"on_each_member's_sign": {"agree": 7, "disagree": 0}, "on_each_pair's_order": {"agree": 15, "disagree": 5, "too_close_to_tell": 1}, "mean_difference": -0.0657, "mean_absolute_difference_as_percent_of_the_mean_size": 10.0, "mean_absolute_difference_in_changes_between_members_as_percent_of_their_mean_size": 47.8}, "rev-vdW-DF2 against r²SCAN+rVV10": {"on_each_member's_sign": {"agree": 7, "disagree": 0}, "on_each_pair's_order": {"agree": 20, "disagree": 0, "too_close_to_tell": 1}, "mean_difference": -0.147, "mean_absolute_difference_as_percent_of_the_mean_size": 12.9, "mean_absolute_difference_in_changes_between_members_as_percent_of_their_mean_size": 18.6}, "ωB97M-V against r²SCAN+rVV10": {"on_each_member's_sign": {"agree": 7, "disagree": 0}, "on_each_pair's_order": {"agree": 21, "disagree": 0}, "mean_difference": -0.00857, "mean_absolute_difference_as_percent_of_the_mean_size": 2.8, "mean_absolute_difference_in_changes_between_members_as_percent_of_their_mean_size": 14.3}, "RPBE against r²SCAN+rVV10": {"on_each_member's_sign": {"agree": 7, "disagree": 0}, "on_each_pair's_order": {"agree": 11, "disagree": 8, "too_close_to_tell": 2}, "mean_difference": -0.507, "mean_absolute_difference_as_percent_of_the_mean_size": 44.4, "mean_absolute_difference_in_changes_between_members_as_percent_of_their_mean_size": 116.9}}}, {"quantity": "the saddle's energy from the gas, in eV", "methods_and_checks": ["Plane-wave PAW DFT on slabs in the DFT code, with no zero-point terms. A learned potential proposed the structures, r²SCAN+rVV10 converged them, and any other method is a single point on those. This sort of step missed our check against measurements. Against 4 measured apparent activation energies, of silanes with silica's OH and of water with Al–CH₃, with zero-point terms added, r²SCAN+rVV10 was off by 0.27 eV on average (31% of their mean size), and too low in 2. On the same structures the error was 0.26 eV (30%) in HSE06-D3(BJ), 0.28 eV (33%) in rev-vdW-DF2, 0.48 eV (56%) in RPBE. Of 5 differences over 0.3 eV between those cases, r²SCAN+rVV10 had the right sign in 3, and was off by 0.45 eV (55%) on average. One reference was measured in supercritical CO₂, and one is our slope through two measured rates. No barrier of a metal precursor, or on a nitride, was checked. As a rough test of energies, one molecule's ligand exchanges in r²SCAN+rVV10 released this share of a whole cycle's measured heat, which includes the film's condensation: 72% for Al₂O₃. RPBE has no dispersion term, so can put a state that dispersion binds, as it does a large adsorbed molecule, far too high. The methods' agreement is therefore also counted without it."], "members": [{"member": "Br", "r²SCAN+rVV10": 0.03, "HSE06-D3(BJ)": 0.14, "rev-vdW-DF2": 0.04, "RPBE": 0.32, "ωB97M-V": 0.06}, {"member": "Cl", "r²SCAN+rVV10": -0.01, "HSE06-D3(BJ)": 0.1, "rev-vdW-DF2": 0.02, "RPBE": 0.36, "ωB97M-V": 0.02}, {"member": "I", "r²SCAN+rVV10": -0.1, "HSE06-D3(BJ)": -0.02, "rev-vdW-DF2": -0.06, "RPBE": 0.32, "ωB97M-V": 0.06}, {"member": "NEtMe", "note": "No path was found."}, {"member": "NEt₂", "note": "Its own record lists a doubt.", "r²SCAN+rVV10": -0.25, "HSE06-D3(BJ)": -0.22, "rev-vdW-DF2": -0.19, "RPBE": 0.0, "ωB97M-V": -0.15}, {"member": "OEt", "r²SCAN+rVV10": -0.53, "HSE06-D3(BJ)": -0.46, "rev-vdW-DF2": -0.47, "RPBE": -0.1, "ωB97M-V": -0.35}, {"member": "OMe", "r²SCAN+rVV10": -0.59, "HSE06-D3(BJ)": -0.46, "rev-vdW-DF2": -0.5, "RPBE": 0.03, "ωB97M-V": -0.48}, {"member": "OiPr", "r²SCAN+rVV10": -0.47, "HSE06-D3(BJ)": -0.31, "rev-vdW-DF2": -0.36, "RPBE": 0.23, "ωB97M-V": -0.37}], "agreement": {"margin": 0.03, "all methods but RPBE": {"on_each_member's_sign": {"agree": 4, "disagree": 1, "too_close_to_tell": 2}, "on_each_pair's_order": {"agree": 16, "disagree": 1, "too_close_to_tell": 4}}, "all methods": {"on_each_member's_sign": {"agree": 1, "disagree": 2, "too_close_to_tell": 4}, "on_each_pair's_order": {"agree": 14, "disagree": 4, "too_close_to_tell": 3}}, "HSE06-D3(BJ) against r²SCAN+rVV10": {"on_each_member's_sign": {"agree": 4, "disagree": 0, "too_close_to_tell": 3}, "on_each_pair's_order": {"agree": 20, "disagree": 0, "too_close_to_tell": 1}, "mean_difference": 0.0986, "mean_absolute_difference_as_percent_of_the_mean_size": 34.8, "mean_absolute_difference_in_changes_between_members_as_percent_of_their_mean_size": 16.5}, "rev-vdW-DF2 against r²SCAN+rVV10": {"on_each_member's_sign": {"agree": 5, "disagree": 0, "too_close_to_tell": 2}, "on_each_pair's_order": {"agree": 19, "disagree": 0, "too_close_to_tell": 2}, "mean_difference": 0.0571, "mean_absolute_difference_as_percent_of_the_mean_size": 20.2, "mean_absolute_difference_in_changes_between_members_as_percent_of_their_mean_size": 13.5}, "ωB97M-V against r²SCAN+rVV10": {"on_each_member's_sign": {"agree": 4, "disagree": 1, "too_close_to_tell": 2}, "on_each_pair's_order": {"agree": 18, "disagree": 1, "too_close_to_tell": 2}, "mean_difference": 0.101, "mean_absolute_difference_as_percent_of_the_mean_size": 35.9, "mean_absolute_difference_in_changes_between_members_as_percent_of_their_mean_size": 22.0}, "RPBE against r²SCAN+rVV10": {"on_each_member's_sign": {"agree": 1, "disagree": 2, "too_close_to_tell": 4}, "on_each_pair's_order": {"agree": 16, "disagree": 3, "too_close_to_tell": 2}, "mean_difference": 0.44, "mean_absolute_difference_as_percent_of_the_mean_size": 155.6, "mean_absolute_difference_in_changes_between_members_as_percent_of_their_mean_size": 63.3}}}, {"quantity": "the adsorption energy, in eV", "methods_and_checks": ["Plane-wave PAW DFT on slabs in the DFT code, with no zero-point terms. A learned potential proposed the structures, r²SCAN+rVV10 converged them, and any other method is a single point on those. This sort of step missed our check against measurements. Against 4 measured apparent activation energies, of silanes with silica's OH and of water with Al–CH₃, with zero-point terms added, r²SCAN+rVV10 was off by 0.27 eV on average (31% of their mean size), and too low in 2. On the same structures the error was 0.26 eV (30%) in HSE06-D3(BJ), 0.28 eV (33%) in rev-vdW-DF2, 0.48 eV (56%) in RPBE. Of 5 differences over 0.3 eV between those cases, r²SCAN+rVV10 had the right sign in 3, and was off by 0.45 eV (55%) on average. One reference was measured in supercritical CO₂, and one is our slope through two measured rates. No barrier of a metal precursor, or on a nitride, was checked. As a rough test of energies, one molecule's ligand exchanges in r²SCAN+rVV10 released this share of a whole cycle's measured heat, which includes the film's condensation: 72% for Al₂O₃. RPBE has no dispersion term, so can put a state that dispersion binds, as it does a large adsorbed molecule, far too high. The methods' agreement is therefore also counted without it."], "members": [{"member": "Br", "r²SCAN+rVV10": -1.04, "HSE06-D3(BJ)": -0.94, "rev-vdW-DF2": -0.91, "RPBE": -0.51, "ωB97M-V": -1.0}, {"member": "Cl", "r²SCAN+rVV10": -1.04, "HSE06-D3(BJ)": -0.95, "rev-vdW-DF2": -0.92, "RPBE": -0.51, "ωB97M-V": -1.01}, {"member": "I", "note": "In its adsorbed state a bond of the surface's own has already changed.", "r²SCAN+rVV10": -1.16, "HSE06-D3(BJ)": -1.16, "rev-vdW-DF2": -1.04, "RPBE": -0.78, "ωB97M-V": -1.12}, {"member": "NEtMe", "note": "Its own record lists a doubt.", "r²SCAN+rVV10": -0.79, "HSE06-D3(BJ)": -0.74, "rev-vdW-DF2": -0.72, "RPBE": -0.26, "ωB97M-V": -0.73}, {"member": "NEt₂", "note": "Its own record lists a doubt.", "r²SCAN+rVV10": -0.84, "HSE06-D3(BJ)": -0.81, "rev-vdW-DF2": -0.79, "RPBE": -0.39, "ωB97M-V": -0.74}, {"member": "OEt", "r²SCAN+rVV10": -0.92, "HSE06-D3(BJ)": -0.79, "rev-vdW-DF2": -0.79, "RPBE": -0.4, "ωB97M-V": -0.86}, {"member": "OMe", "r²SCAN+rVV10": -0.93, "HSE06-D3(BJ)": -0.81, "rev-vdW-DF2": -0.82, "RPBE": -0.36, "ωB97M-V": -0.89}, {"member": "OiPr", "r²SCAN+rVV10": -0.9, "HSE06-D3(BJ)": -0.76, "rev-vdW-DF2": -0.77, "RPBE": -0.3, "ωB97M-V": -0.87}], "agreement": {"margin": 0.03, "all methods but RPBE": {"on_each_member's_sign": {"agree": 8, "disagree": 0}, "on_each_pair's_order": {"agree": 19, "disagree": 1, "too_close_to_tell": 8}}, "all methods": {"on_each_member's_sign": {"agree": 8, "disagree": 0}, "on_each_pair's_order": {"agree": 19, "disagree": 1, "too_close_to_tell": 8}}, "HSE06-D3(BJ) against r²SCAN+rVV10": {"on_each_member's_sign": {"agree": 8, "disagree": 0}, "on_each_pair's_order": {"agree": 20, "disagree": 1, "too_close_to_tell": 7}, "mean_difference": 0.0825, "mean_absolute_difference_as_percent_of_the_mean_size": 8.7, "mean_absolute_difference_in_changes_between_members_as_percent_of_their_mean_size": 42.3}, "rev-vdW-DF2 against r²SCAN+rVV10": {"on_each_member's_sign": {"agree": 8, "disagree": 0}, "on_each_pair's_order": {"agree": 21, "disagree": 0, "too_close_to_tell": 7}, "mean_difference": 0.107, "mean_absolute_difference_as_percent_of_the_mean_size": 11.3, "mean_absolute_difference_in_changes_between_members_as_percent_of_their_mean_size": 22.9}, "ωB97M-V against r²SCAN+rVV10": {"on_each_member's_sign": {"agree": 8, "disagree": 0}, "on_each_pair's_order": {"agree": 23, "disagree": 0, "too_close_to_tell": 5}, "mean_difference": 0.05, "mean_absolute_difference_as_percent_of_the_mean_size": 5.2, "mean_absolute_difference_in_changes_between_members_as_percent_of_their_mean_size": 17.4}, "RPBE against r²SCAN+rVV10": {"on_each_member's_sign": {"agree": 8, "disagree": 0}, "on_each_pair's_order": {"agree": 21, "disagree": 1, "too_close_to_tell": 6}, "mean_difference": 0.514, "mean_absolute_difference_as_percent_of_the_mean_size": 53.9, "mean_absolute_difference_in_changes_between_members_as_percent_of_their_mean_size": 54.0}}}, {"quantity": "the reaction energy, in eV", "methods_and_checks": ["Plane-wave PAW DFT on slabs in the DFT code, with no zero-point terms. A learned potential proposed the structures, r²SCAN+rVV10 converged them, and any other method is a single point on those. This sort of step missed our check against measurements. Against 4 measured apparent activation energies, of silanes with silica's OH and of water with Al–CH₃, with zero-point terms added, r²SCAN+rVV10 was off by 0.27 eV on average (31% of their mean size), and too low in 2. On the same structures the error was 0.26 eV (30%) in HSE06-D3(BJ), 0.28 eV (33%) in rev-vdW-DF2, 0.48 eV (56%) in RPBE. Of 5 differences over 0.3 eV between those cases, r²SCAN+rVV10 had the right sign in 3, and was off by 0.45 eV (55%) on average. One reference was measured in supercritical CO₂, and one is our slope through two measured rates. No barrier of a metal precursor, or on a nitride, was checked. As a rough test of energies, one molecule's ligand exchanges in r²SCAN+rVV10 released this share of a whole cycle's measured heat, which includes the film's condensation: 72% for Al₂O₃. RPBE has no dispersion term, so can put a state that dispersion binds, as it does a large adsorbed molecule, far too high. The methods' agreement is therefore also counted without it."], "members": [{"member": "Br", "r²SCAN+rVV10": 0.25, "HSE06-D3(BJ)": 0.33, "rev-vdW-DF2": 0.18, "RPBE": 0.07, "ωB97M-V": 0.26}, {"member": "Cl", "r²SCAN+rVV10": 0.22, "HSE06-D3(BJ)": 0.26, "rev-vdW-DF2": 0.19, "RPBE": 0.14, "ωB97M-V": 0.24}, {"member": "I", "r²SCAN+rVV10": 0.06, "HSE06-D3(BJ)": 0.24, "rev-vdW-DF2": 0.03, "RPBE": -0.04, "ωB97M-V": 0.07}, {"member": "NEtMe", "note": "Its own record lists a doubt.", "r²SCAN+rVV10": -0.62, "HSE06-D3(BJ)": -0.59, "rev-vdW-DF2": -0.6, "RPBE": -1.2, "ωB97M-V": -0.58}, {"member": "NEt₂", "note": "Its own record lists a doubt.", "r²SCAN+rVV10": -0.59, "HSE06-D3(BJ)": -0.57, "rev-vdW-DF2": -0.58, "RPBE": -1.47, "ωB97M-V": -0.52}, {"member": "OEt", "r²SCAN+rVV10": 0.1, "HSE06-D3(BJ)": 0.11, "rev-vdW-DF2": 0.11, "RPBE": -0.19, "ωB97M-V": 0.12}, {"member": "OMe", "r²SCAN+rVV10": 0.03, "HSE06-D3(BJ)": 0.02, "rev-vdW-DF2": 0.03, "RPBE": -0.08, "ωB97M-V": 0.03}, {"member": "OiPr", "r²SCAN+rVV10": 0.17, "HSE06-D3(BJ)": 0.18, "rev-vdW-DF2": 0.16, "RPBE": -0.22, "ωB97M-V": 0.2}], "agreement": {"margin": 0.03, "all methods but RPBE": {"on_each_member's_sign": {"agree": 6, "disagree": 0, "too_close_to_tell": 2}, "on_each_pair's_order": {"agree": 20, "disagree": 2, "too_close_to_tell": 6}}, "all methods": {"on_each_member's_sign": {"agree": 4, "disagree": 3, "too_close_to_tell": 1}, "on_each_pair's_order": {"agree": 17, "disagree": 6, "too_close_to_tell": 5}}, "HSE06-D3(BJ) against r²SCAN+rVV10": {"on_each_member's_sign": {"agree": 7, "disagree": 0, "too_close_to_tell": 1}, "on_each_pair's_order": {"agree": 22, "disagree": 2, "too_close_to_tell": 4}, "mean_difference": 0.045, "mean_absolute_difference_as_percent_of_the_mean_size": 18.6, "mean_absolute_difference_in_changes_between_members_as_percent_of_their_mean_size": 16.8}, "rev-vdW-DF2 against r²SCAN+rVV10": {"on_each_member's_sign": {"agree": 6, "disagree": 0, "too_close_to_tell": 2}, "on_each_pair's_order": {"agree": 23, "disagree": 0, "too_close_to_tell": 5}, "mean_difference": -0.0125, "mean_absolute_difference_as_percent_of_the_mean_size": 8.8, "mean_absolute_difference_in_changes_between_members_as_percent_of_their_mean_size": 9.1}, "ωB97M-V against r²SCAN+rVV10": {"on_each_member's_sign": {"agree": 7, "disagree": 0, "too_close_to_tell": 1}, "on_each_pair's_order": {"agree": 25, "disagree": 0, "too_close_to_tell": 3}, "mean_difference": 0.025, "mean_absolute_difference_as_percent_of_the_mean_size": 9.8, "mean_absolute_difference_in_changes_between_members_as_percent_of_their_mean_size": 6.6}, "RPBE against r²SCAN+rVV10": {"on_each_member's_sign": {"agree": 4, "disagree": 3, "too_close_to_tell": 1}, "on_each_pair's_order": {"agree": 20, "disagree": 4, "too_close_to_tell": 4}, "mean_difference": -0.326, "mean_absolute_difference_as_percent_of_the_mean_size": 127.9, "mean_absolute_difference_in_changes_between_members_as_percent_of_their_mean_size": 84.4}}}]}